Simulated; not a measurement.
{"material": "amorphous B₅₅Al₂₆Y₁₉ oxide", "family": "silicate glasses and oxynitrides", "design": {"base": "B", "second": "Al", "second_percent": 26, "third": "Y", "third_percent": 19, "fourth": null, "fourth_percent": 0, "nitrogen": 0}, "nominal_atomic_percent": {"Al": 10.4, "B": 22.0, "O": 60.0, "Y": 7.6}, "method": "One cell of this glass, which learned potentials quenched from the melt and DFT then relaxed. One cell's values scatter about the glass's. Springs kept the hot anions from pairing. So fast a quench leaves more disorder than a real glass has, and the composition may really crystallise or unmix. VASP then calculated the cells in r²SCAN+rVV10 at one k-point, without spin. A cell counts as relaxed if no force is over 0.15 eV/Å. A learned potential proposes how the ions follow a strain or a field, and directions in which it slides are pinned. That can leave one cell's modulus a fifth too high. The moduli are Voigt's averages, an upper bound. Neighbours are counted within 1.32 times the cation's usual distance to its three nearest anions, and their means are over the cations. The mean bond length averages each kind of bond's median. The formation energy is from the elements' crystals and molecules, whose runs had their own cutoff and k-meshes, with no correction. The electrons' responses are plain r²SCAN's. The spectrum is of independent electrons on a finer mesh, with the empty bands raised by HSE06's shift. Tauc's line is fitted where α is 30,000 to 200,000 per cm, and no gap is given where it ends well below the cells' lowest transitions. The index is at 633 nm, from ε∞ in a finite field, with that spectrum's dispersion.", "check_against_measurements": {"summary": "Against measurements on dense films and bulk glasses of oxides and oxynitrides, this method's mean error, and its root-mean-square error in a change, were: density 1% low and 5% (45 cases); Young's modulus 18% low and 21% (29 cases); index 1% high and 3% (34 cases); dielectric constant κ 3% low and 37% (76 cases); Tauc gap 13% low and 23% (31 cases, and 1 with no value). Over amorphous materials of all sorts, they were 1% high and 2% for 50 bond lengths, and 1% high and 13% for 53 coordination numbers. No formation energy or thermal conductivity was compared.", "properties": {"density": {"bar": "met", "least_change_taken_as_resolved": "12%"}, "Young's modulus": {"bar": "missed, with an error in a change of 21% (23% among films), against a bar of 11% and 64% for predicting no change", "least_change_taken_as_resolved": "26%"}, "refractive index": {"bar": "missed, with an error in a change of 4.1% among films, against a bar of 3.5% and 19% for predicting no change", "least_change_taken_as_resolved": "7%"}, "dielectric constant κ": {"bar": "missed, with an error in a change of 37% (45% among films), against a bar of 15% and 90% for predicting no change", "least_change_taken_as_resolved": "57%"}, "Tauc gap": {"bar": "missed, with an error in a change of 23%, against a bar of 9% and 39% for predicting no change", "least_change_taken_as_resolved": "26%"}, "mean bond length": {"bar": "missed, with an error in a change of 2.7% among films, against a bar of 2% and 22% for predicting no change", "least_change_taken_as_resolved": "4%"}, "mean coordination number": {"bar": "missed, with an error in a change of 13% (15% among films), against a bar of 10% and 69% for predicting no change", "least_change_taken_as_resolved": "17%"}}}, "atoms_in_the_cell": {"Al": 11, "B": 22, "O": 60, "Y": 7}, "density_g_per_cm3": 3.185, "youngs_modulus_gpa": 108.804, "mean_coordination": 4.35, "mean_bond_length_angstrom": 1.82, "formation_energy_ev_per_atom": -2.999, "static_dielectric_constant": 7.89, "refractive_index": 1.674, "tauc_gap_ev": 6.724, "bulk_modulus_gpa": 80.52, "shear_modulus_gpa": 42.675, "electronic_dielectric_constant": 2.76, "hse06_gap_between_levels_at_gamma_ev": 5.975, "failures": [], "structure_from_the_learned_potential": {"cubic_cell_side_angstrom": 10.344, "positions_angstrom": {"Al": [[3.608, 3.872, 4.733], [4.648, 4.012, 0.135], [3.63, 1.38, 0.607], [4.804, 0.889, 5.306], [1.523, 7.156, 5.798], [6.735, 8.374, 7.828], [7.232, 4.992, 4.197], [9.212, 0.658, 8.655], [7.951, 2.751, 0.598], [3.305, 5.06, 7.863], [9.21, 7.871, 4.55]], "B": [[6.867, 8.027, 5.014], [4.356, 10.238, 3.024], [7.966, 0.008, 0.986], [6.38, 4.832, 1.484], [3.638, 8.76, 4.858], [3.396, 8.07, 0.501], [9.119, 3.065, 8.536], [5.558, 6.346, 9.137], [8.976, 3.065, 5.004], [1.011, 0.879, 1.355], [7.781, 7.128, 9.967], [9.945, 9.343, 2.356], [0.932, 9.558, 7.101], [3.211, 2.376, 8.418], [2.09, 5.934, 0.469], [1.31, 6.229, 8.316], [5.434, 9.567, 0.489], [5.51, 4.956, 5.737], [3.189, 4.037, 1.909], [10.321, 3.105, 2.191], [1.099, 4.667, 4.218], [6.823, 0.379, 7.039]], "O": [[4.74, 0.159, 10.111], [7.127, 7.645, 6.322], [0.804, 6.311, 0.8], [1.031, 5.998, 4.328], [3.159, 4.631, 3.121], [8.248, 2.252, 9.306], [3.835, 9.013, 3.509], [3.118, 7.51, 5.035], [3.995, 2.959, 1.591], [8.09, 0.185, 7.396], [10.074, 2.18, 8.033], [6.663, 6.297, 9.947], [7.838, 3.302, 4.221], [9.575, 3.995, 5.782], [0.091, 6.682, 8.482], [1.879, 5.906, 7.07], [3.675, 0.44, 2.072], [10.145, 7.589, 5.953], [6.419, 1.145, 5.98], [6.78, 5.077, 6.109], [5.954, 7.443, 4.241], [2.279, 5.943, 9.269], [8.968, 4.363, 8.433], [2.619, 4.576, 0.767], [2.591, 8.662, 9.959], [0.204, 9.79, 8.284], [8.531, 6.237, 4.312], [9.359, 3.573, 1.335], [2.607, 3.452, 7.85], [2.961, 1.157, 7.907], [8.056, 7.83, 8.818], [4.699, 8.419, 0.907], [8.649, 7.178, 0.638], [4.274, 4.871, 6.327], [1.832, 3.853, 5.032], [8.689, 9.838, 2.25], [6.497, 3.765, 0.58], [6.748, 9.538, 0.785], [0.889, 0.033, 6.053], [3.05, 6.883, 1.106], [9.48, 1.797, 4.899], [5.887, 9.9, 7.668], [5.347, 4.728, 4.345], [1.864, 1.213, 0.395], [0.659, 9.865, 1.613], [4.751, 5.203, 9.053], [10.144, 8.211, 3.086], [3.783, 2.229, 5.188], [1.879, 8.519, 7.154], [5.26, 7.464, 8.408], [0.382, 4.097, 3.093], [7.311, 5.192, 2.378], [8.904, 10.223, 10.242], [7.803, 8.984, 4.564], [4.046, 2.583, 9.523], [5.12, 5.326, 1.437], [7.581, 1.333, 1.508], [5.436, 0.433, 3.696], [4.003, 9.688, 5.785], [0.446, 1.829, 2.209]], "Y": [[1.076, 2.145, 6.287], [8.88, 5.841, 6.864], [9.576, 5.924, 2.216], [7.717, 0.873, 3.844], [4.329, 6.733, 3.016], [3.667, 9.481, 8.165], [0.095, 8.329, 9.963]]}}, "structure_relaxed_by_dft": {"cubic_cell_side_angstrom": 10.334, "positions_angstrom": {"Al": [[3.6, 3.872, 4.732], [4.643, 4.001, 0.132], [3.624, 1.374, 0.598], [4.802, 0.886, 5.31], [1.518, 7.14, 5.789], [6.725, 8.379, 7.827], [7.224, 4.988, 4.189], [9.214, 0.66, 8.648], [7.936, 2.746, 0.59], [3.299, 5.054, 7.853], [9.202, 7.874, 4.55]], "B": [[6.849, 8.037, 5.009], [4.323, 10.226, 3.019], [7.97, 0.004, 0.993], [6.374, 4.841, 1.472], [3.633, 8.739, 4.862], [3.385, 8.068, 0.509], [9.124, 3.068, 8.529], [5.552, 6.338, 9.139], [8.973, 3.059, 4.998], [1.019, 0.879, 1.342], [7.778, 7.127, 9.97], [9.957, 9.341, 2.362], [0.928, 9.537, 7.086], [3.204, 2.368, 8.406], [2.09, 5.924, 0.465], [1.3, 6.222, 8.306], [5.441, 9.558, 0.499], [5.507, 4.956, 5.743], [3.19, 4.025, 1.909], [10.308, 3.098, 2.183], [1.087, 4.66, 4.213], [6.831, 0.391, 7.031]], "O": [[4.755, 0.168, 10.111], [7.101, 7.655, 6.319], [0.8, 6.292, 0.8], [1.018, 5.994, 4.322], [3.155, 4.622, 3.12], [8.247, 2.242, 9.29], [3.803, 9.001, 3.507], [3.119, 7.485, 5.041], [3.997, 2.945, 1.59], [8.097, 0.185, 7.387], [10.084, 2.182, 8.027], [6.665, 6.281, 9.945], [7.834, 3.305, 4.211], [9.576, 3.991, 5.777], [0.081, 6.677, 8.476], [1.864, 5.889, 7.059], [3.644, 0.438, 2.064], [10.137, 7.588, 5.953], [6.421, 1.146, 5.962], [6.779, 5.065, 6.116], [5.935, 7.458, 4.23], [2.28, 5.945, 9.256], [8.967, 4.369, 8.439], [2.631, 4.568, 0.759], [2.577, 8.656, 9.952], [0.207, 9.781, 8.271], [8.512, 6.242, 4.322], [9.342, 3.561, 1.325], [2.6, 3.448, 7.841], [2.955, 1.148, 7.886], [8.041, 7.834, 8.819], [4.693, 8.412, 0.911], [8.649, 7.186, 0.651], [4.261, 4.878, 6.322], [1.825, 3.846, 5.024], [8.699, 9.839, 2.254], [6.492, 3.766, 0.567], [6.754, 9.516, 0.803], [0.899, 0.02, 6.03], [3.039, 6.879, 1.114], [9.474, 1.787, 4.883], [5.884, 9.911, 7.669], [5.348, 4.733, 4.344], [1.863, 1.22, 0.37], [0.68, 9.855, 1.614], [4.746, 5.195, 9.042], [10.151, 8.207, 3.096], [3.788, 2.231, 5.195], [1.879, 8.495, 7.147], [5.253, 7.468, 8.422], [0.371, 4.091, 3.089], [7.302, 5.204, 2.374], [8.911, 10.215, 10.236], [7.798, 8.984, 4.556], [4.041, 2.575, 9.51], [5.105, 5.318, 1.43], [7.569, 1.334, 1.509], [5.411, 0.429, 3.688], [4.014, 9.669, 5.784], [0.457, 1.828, 2.199]], "Y": [[1.088, 2.131, 6.277], [8.877, 5.836, 6.863], [9.565, 5.921, 2.219], [7.694, 0.881, 3.832], [4.326, 6.735, 3.007], [3.665, 9.467, 8.159], [0.1, 8.321, 9.954]]}}, "run_times": ["melt and quench on the learned potential PET-MAD-S 1.6 (with VASP's single points, to correct its pressure), 6 runs (100 atoms): 7,512 to 9,359 s each on 4 vCPUs (AMD EPYC).", "r²SCAN+rVV10 relaxation in VASP, 6 runs (100 atoms): 289 to 448 s each on 16 vCPUs (AMD EPYC, Intel Xeon).", "r²SCAN response to a field in VASP, 4 runs (100 atoms): 852 to 1,066 s each on 16 vCPUs (AMD EPYC, Intel Xeon).", "r²SCAN+rVV10 force constants in VASP, 4 runs (100 atoms): 398 to 530 s each on 16 vCPUs (AMD EPYC, Intel Xeon).", "r²SCAN+rVV10 elastic constants in VASP, 6 runs (100 atoms): 588 to 1,142 s each on 16 vCPUs (AMD EPYC, Intel Xeon).", "HSE06 levels in VASP, 4 runs (100 atoms): 97 to 204 s each on 16 vCPUs (AMD EPYC, Intel Xeon).", "r²SCAN optical spectrum in VASP, 4 runs (100 atoms): 503 to 747 s each on 16 vCPUs (AMD EPYC, Intel Xeon)."]}